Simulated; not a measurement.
{"material": "amorphous Al₂Si₂O₇ on monolayer MoS₂", "family": "amorphous insulators on monolayer channels", "design": {"channel": "MoS2", "host": "Al", "guest": "Si", "share": 0.5, "nitrogen": 0}, "what": "one periodic stack of amorphous Al₂Si₂O₇ and monolayer MoS₂, with two interfaces", "formula": "Al24Mo12H8O88S24Si24", "method": "A stack is periodic, with one perfect trigonal prismatic sheet of 12 formula units between the two faces of a film of the insulator. The film was melted and quenched alone by the learned potential PET-MAD, with every mass set to 25 u, and four hydrogens on each face, which extra anions balance (two H₂O in an oxide). Restraints kept it within 21 Å, the anions apart, and each hydrogen on an anion near its face. That potential, with D3's dispersion, laid the sheet on the film and set the stack's height. Then r²SCAN+rVV10 relaxed its atoms for up to about eight steps at Γ, and r²SCAN at one other k-point lined up the sheet and the film's middle by the potentials at their atoms. The insulator's edges are medians over 6 cells of the glass alone, which PET-MAD quenched and r²SCAN relaxed. They are from PBE0 with 1/ε∞ of exact exchange, in one snapshot of PET-MAD's zero-point and 300 K vibrations. The sheet is cut from the 2H crystal, as r²SCAN+rVV10 relaxes that. Its edges are the free sheet's in HSE06, each moved as spin–orbit coupling moves r²SCAN's. The code is our DFT code, but for the crystal, the spin–orbit shifts and the glass's ε∞, which are VASP's.", "check_against_measurements": {"summary": "This method failed its check, against 20 barriers for holes by photoemission on MoS₂ and WS₂ of one or more layers. A change of insulator was 1.31 eV off (root mean square), where 0.5 was allowed and predicting no change gives 1.28. The values were 1.0 eV off, and the worst, one each of TiO₂ and ZnO, 2.5 eV. Three changes of channel on silica were 0.95 eV off, against 0.57. Six conduction edges by internal photoemission were from 0.4 eV too low to 1.4 eV too high. These figures are from before hydrogen was tethered to the anions in the melt. The channel's gap, which the barrier for electrons subtracts, is unchecked, as are the density, the permittivity and the bonds.", "properties": {}}, "caveats": ["The barriers rest on the dipoles of the film's faces, which the potential and the assumed amount of hydrogen set, and the standard errors leave that out. The potential feels no long-range field, and nothing keeps a film unpolarised. So a stack's barriers are for the film's middle, between faces whose own can differ by 2 eV. An insulator that is grown on a sheet may meet it quite differently, and its screening of the sheet's gap isn't included.", "A stack has a gap if r²SCAN gives it over 0.3 eV at its one k-point. The others are averaged in, and the mean is unsound if they are the majority.", "By our own rule, a cell is partly crystallised if its cations' strongest Bragg peak is over half a perfect crystal's. Glassy ones have 0.15 to 0.4 of it, and some lie between.", "The hybrid's gaps of these glasses can miss those of real films by about 2 eV either way. Silica's is 9.9 eV against a measured 8.9 (Afanas'ev and Stesmans, 2000).", "The quick quench leaves defects in some films, such as molecules of water, or silicon with under four anions."], "against_photoemission": "This very pair wasn't compared. In the check's Al₂O₃ on monolayer MoS₂, the insulator's conduction edge over the channel's valence edge is 0.31 eV above one group's measured value, and the barrier for holes is 0.61 eV below one group's measured value. In the check's Al₂O₃ on multilayer MoS₂, the barrier for holes is within 0.1 eV of the median of 2 series of measurements (whose values span 0.0 eV). In the check's SiO₂ on monolayer MoS₂, the insulator's conduction edge over the channel's valence edge is 1.41 eV above one group's measured value. In the check's SiO₂ on multilayer MoS₂, the insulator's conduction edge over the channel's valence edge is 0.97 eV above one group's measured value. In the check's Al₀.₅₇Hf₀.₄₃O₁.₇₂ on multilayer MoS₂, the barrier for holes is 0.18 eV below one group's measured value. In the check's Al₀.₇₁Hf₀.₂₉O₁.₆₅ on multilayer MoS₂, the barrier for holes is 0.25 eV below one group's measured value. This design may miss by another amount.", "this_stack": {"electron_barrier_ev": 3.405, "hole_barrier_ev": 3.062, "r2scan_gap_at_one_k_point_ev": 2.124}, "mean_of_all_stacks": {"electron_barrier_ev": 2.692, "hole_barrier_ev": 3.774, "percent_with_a_gap": 100.0}, "partly_crystallised": false, "strongest_bragg_peak_of_the_cations": 0.266, "closest_pair_across_without_hydrogen": {"atoms": "S–O", "angstrom": 3.02}, "hydrogens_on_no_anion": 0, "oxygens_with_two_or_more_hydrogens": 2, "silicons_with_under_four_anions": 0, "quench_ps": 14.1, "structure_from_learned_potential": {"lattice_angstrom": [[11.0, 0.0, 0.0], [-5.5, 9.526, 0.0], [0.0, 0.0, 26.602]], "sites_fractional": [["Mo", 0.1573, 0.647, 0.0548], ["S", 0.8286, 0.3163, 0.9984], ["S", 0.8263, 0.3162, 0.1148], ["Mo", 0.3251, 0.9824, 0.0555], ["S", 0.9914, 0.6494, 0.9971], ["S", 0.9938, 0.6486, 0.1147], ["Mo", 0.1594, 0.1484, 0.0571], ["S", 0.826, 0.8149, 0.9982], ["S", 0.8251, 0.8143, 0.1153], ["Mo", 0.3264, 0.4832, 0.0559], ["S", 0.9933, 0.1482, 0.9988], ["S", 0.993, 0.1491, 0.1156], ["Mo", 0.4939, 0.8151, 0.0549], ["S", 0.1592, 0.4809, 0.9972], ["S", 0.1607, 0.4845, 0.1144], ["Mo", 0.4936, 0.3167, 0.0562], ["S", 0.1563, 0.981, 0.9988], ["S", 0.16, 0.9815, 0.1151], ["Mo", 0.659, 0.6489, 0.0563], ["S", 0.3258, 0.315, 0.998], ["S", 0.3274, 0.3175, 0.1147], ["Mo", 0.8256, 0.9812, 0.0569], ["S", 0.4934, 0.6482, 0.9972], ["S", 0.4923, 0.6499, 0.1142], ["Mo", 0.66, 0.1488, 0.0561], ["S", 0.3254, 0.8153, 0.9967], ["S", 0.3254, 0.8139, 0.1112], ["Mo", 0.8268, 0.4833, 0.0562], ["S", 0.4933, 0.1498, 0.9978], ["S", 0.4926, 0.149, 0.1142], ["Mo", 0.9918, 0.8142, 0.0568], ["S", 0.6599, 0.4834, 0.9978], ["S", 0.6597, 0.483, 0.1148], ["Mo", 0.9944, 0.3161, 0.0568], ["S", 0.6611, 0.9833, 0.9975], ["S", 0.6576, 0.9815, 0.1144], ["O", 0.9228, 0.6523, 0.3348], ["O", 0.8852, 0.1809, 0.6082], ["O", 0.5373, 0.1528, 0.4336], ["O", 0.2351, 0.1529, 0.5557], ["O", 0.1892, 0.4469, 0.4797], ["O", 0.5866, 0.7347, 0.6984], ["Si", 0.826, 0.0954, 0.7363], ["Al", 0.0947, 0.4969, 0.4408], ["O", 0.4277, 0.5212, 0.5331], ["O", 0.0897, 0.5201, 0.8742], ["Al", 0.337, 0.7705, 0.4401], ["O", 0.6902, 0.6472, 0.49], ["O", 0.9237, 0.2432, 0.7076], ["O", 0.2202, 0.4885, 0.796], ["Al", 0.409, 0.2504, 0.5719], ["O", 0.432, 0.9114, 0.5739], ["Si", 0.5532, 0.4954, 0.512], ["O", 0.9803, 0.9557, 0.8606], ["O", 0.4625, 0.1486, 0.5323], ["O", 0.4635, 0.8504, 0.3949], ["O", 0.7491, 0.4626, 0.2657], ["O", 0.6756, 0.9143, 0.6227], ["O", 0.6699, 0.3343, 0.7999], ["O", 0.8588, 0.9952, 0.2431], ["O", 0.037, 0.6104, 0.4562], ["O", 0.3291, 0.4412, 0.8735], ["Al", 0.231, 0.159, 0.7854], ["O", 0.1983, 0.4645, 0.3198], ["Si", 0.1417, 0.8379, 0.6648], ["Si", 0.5211, 0.2293, 0.7757], ["O", 0.1413, 0.2211, 0.8193], ["O", 0.0701, 0.6059, 0.7826], ["Al", 0.1966, 0.7821, 0.2699], ["O", 0.6825, 0.4291, 0.654], ["Si", 0.2816, 0.1039, 0.3043], ["O", 0.3567, 0.7141, 0.4974], ["O", 0.4392, 0.1982, 0.2832], ["O", 0.4628, 0.6468, 0.3382], ["Si", 0.306, 0.6162, 0.3446], ["Si", 0.5558, 0.2751, 0.6588], ["Si", 0.7617, 0.882, 0.2849], ["O", 0.2085, 0.8943, 0.6079], ["O", 0.5827, 0.4213, 0.561], ["O", 0.6742, 0.3214, 0.3545], ["O", 0.5189, 0.4509, 0.316], ["Al", 0.9184, 0.1646, 0.3945], ["Si", 0.7049, 0.4199, 0.8532], ["O", 0.9018, 0.9164, 0.323], ["Si", 0.678, 0.8931, 0.6804], ["O", 0.902, 0.4994, 0.5867], ["Si", 0.0332, 0.3725, 0.3325], ["O", 0.6966, 0.3148, 0.8987], ["Si", 0.1346, 0.0518, 0.4099], ["O", 0.9994, 0.85, 0.5019], ["O", 0.2261, 0.8719, 0.5135], ["O", 0.6646, 0.9288, 0.3139], ["Al", 0.4596, 0.4624, 0.8251], ["O", 0.2555, 0.8962, 0.7093], ["O", 0.8619, 0.9833, 0.7026], ["O", 0.7001, 0.6674, 0.3743], ["O", 0.5089, 0.0527, 0.3439], ["O", 0.2443, 0.936, 0.3073], ["O", 0.1669, 0.1169, 0.2709], ["O", 0.0334, 0.8946, 0.669], ["O", 0.8372, 0.9477, 0.537], ["O", 0.3191, 0.8498, 0.2208], ["O", 0.183, 0.6556, 0.578], ["O", 0.6776, 0.0946, 0.5415], ["Al", 0.9727, 0.1036, 0.8403], ["Si", 0.2327, 0.6314, 0.7747], ["O", 0.1985, 0.1524, 0.7211], ["O", 0.797, 0.6866, 0.5846], ["Al", 0.5985, 0.3542, 0.3018], ["Al", 0.2844, 0.2944, 0.6763], ["O", 0.3229, 0.65, 0.7231], ["Al", 0.3065, 0.9201, 0.7718], ["O", 0.3858, 0.4624, 0.6931], ["Al", 0.6373, 0.9358, 0.3785], ["Al", 0.0015, 0.0804, 0.285], ["Si", 0.9055, 0.5512, 0.2877], ["O", 0.7234, 0.8831, 0.4193], ["O", 0.0337, 0.6568, 0.2506], ["O", 0.4601, 0.5995, 0.4416], ["O", 0.5965, 0.4755, 0.8614], ["Si", 0.541, 0.0775, 0.5663], ["Si", 0.4455, 0.6057, 0.7247], ["O", 0.4029, 0.2636, 0.6386], ["Si", 0.2646, 0.8218, 0.567], ["Si", 0.5858, 0.6115, 0.3256], ["O", 0.238, 0.0836, 0.4595], ["Si", 0.0315, 0.6062, 0.8425], ["O", 0.2344, 0.0313, 0.8938], ["O", 0.5254, 0.2254, 0.7155], ["O", 0.74, 0.1247, 0.3916], ["Al", 0.1604, 0.9983, 0.523], ["O", 0.0729, 0.4396, 0.6396], ["O", 0.5454, 0.043, 0.2421], ["Si", 0.0482, 0.562, 0.6156], ["O", 0.9961, 0.2461, 0.8812], ["O", 0.4891, 0.3687, 0.4718], ["Si", 0.1078, 0.9234, 0.8558], ["O", 0.2485, 0.8556, 0.4161], ["O", 0.411, 0.2892, 0.7931], ["O", 0.6779, 0.713, 0.2784], ["Al", 0.8341, 0.7922, 0.5339], ["O", 0.56, 0.1645, 0.619], ["O", 0.4961, 0.5844, 0.7793], ["Al", 0.0413, 0.0459, 0.6842], ["O", 0.8648, 0.5401, 0.85], ["Si", 0.9903, 0.274, 0.6496], ["Al", 0.0909, 0.7869, 0.4586], ["O", 0.9781, 0.2031, 0.3245], ["O", 0.0612, 0.6675, 0.6611], ["O", 0.3179, 0.7854, 0.8007], ["O", 0.2474, 0.1216, 0.3638], ["Al", 0.4333, 0.1916, 0.4689], ["O", 0.2421, 0.6097, 0.4003], ["O", 0.289, 0.7414, 0.3171], ["O", 0.1078, 0.2176, 0.6514], ["Al", 0.892, 0.776, 0.361], ["Al", 0.6393, 0.707, 0.434], ["O", 0.0342, 0.1169, 0.4158], ["O", 0.6629, 0.006, 0.7178], ["O", 0.0835, 0.7677, 0.8628], ["O", 0.9478, 0.4319, 0.3049], ["O", 0.8536, 0.0877, 0.7943], ["Al", 0.7582, 0.5213, 0.599], ["Si", 0.6162, 0.1748, 0.3815], ["O", 0.4506, 0.0723, 0.7941], ["O", 0.0018, 0.3562, 0.3949], ["Al", 0.7747, 0.0313, 0.5737], ["O", 0.0294, 0.8762, 0.4054], ["Al", 0.1517, 0.4039, 0.852], ["Al", 0.3489, 0.9029, 0.3585], ["O", 0.179, 0.9775, 0.7986], ["Si", 0.3516, 0.5641, 0.4893], ["H", 0.5122, 0.1012, 0.2594], ["H", 0.5877, 0.0142, 0.2686], ["H", 0.4323, 0.9406, 0.229], ["H", 0.3056, 0.8224, 0.1854], ["H", 0.3114, 0.013, 0.895], ["H", 0.3445, 0.4096, 0.9054], ["H", 0.9266, 0.2659, 0.8951], ["H", 0.6052, 0.2486, 0.9109]]}, "structure_after_r2scan": {"lattice_angstrom": [[11.0, 0.0, 0.0], [-5.5, 9.526, 0.0], [0.0, 0.0, 26.602]], "sites_fractional": [["Mo", 0.1132, 0.5575, 0.057], ["S", 0.7824, 0.2252, 0.9983], ["S", 0.781, 0.2242, 0.1158], ["Mo", 0.2806, 0.8918, 0.0566], ["S", 0.9472, 0.5581, 0.9982], ["S", 0.9468, 0.5569, 0.1162], ["Mo", 0.1146, 0.0583, 0.0571], ["S", 0.7816, 0.7246, 0.9987], ["S", 0.7813, 0.7251, 0.1164], ["Mo", 0.2814, 0.3922, 0.0576], ["S", 0.9481, 0.058, 0.9983], ["S", 0.9485, 0.0585, 0.1158], ["Mo", 0.4488, 0.7255, 0.0568], ["S", 0.1152, 0.3923, 0.9986], ["S", 0.114, 0.3915, 0.116], ["Mo", 0.4481, 0.2262, 0.0568], ["S", 0.1118, 0.8896, 0.9989], ["S", 0.1149, 0.8917, 0.1161], ["Mo", 0.6149, 0.5584, 0.0575], ["S", 0.2809, 0.2263, 0.9986], ["S", 0.2815, 0.2252, 0.116], ["Mo", 0.7816, 0.8916, 0.0573], ["S", 0.4486, 0.5581, 0.9986], ["S", 0.4483, 0.5593, 0.116], ["Mo", 0.615, 0.0583, 0.0567], ["S", 0.2805, 0.7243, 0.9981], ["S", 0.281, 0.7246, 0.1147], ["Mo", 0.781, 0.3913, 0.0571], ["S", 0.4479, 0.059, 0.998], ["S", 0.4482, 0.0592, 0.1149], ["Mo", 0.9473, 0.724, 0.0578], ["S", 0.6151, 0.393, 0.9985], ["S", 0.6146, 0.3914, 0.116], ["Mo", 0.9483, 0.2247, 0.0571], ["S", 0.6155, 0.8917, 0.9981], ["S", 0.6148, 0.8923, 0.1158], ["O", 0.9328, 0.6766, 0.3315], ["O", 0.8971, 0.2011, 0.6084], ["O", 0.5476, 0.1804, 0.4289], ["O", 0.2515, 0.1706, 0.5572], ["O", 0.2018, 0.4698, 0.4771], ["O", 0.6016, 0.7573, 0.7022], ["Si", 0.8356, 0.1201, 0.7369], ["Al", 0.1072, 0.5208, 0.4387], ["O", 0.4408, 0.5462, 0.5315], ["O", 0.1054, 0.5444, 0.8762], ["Al", 0.3495, 0.7938, 0.4385], ["O", 0.7009, 0.6685, 0.4889], ["O", 0.9307, 0.2669, 0.7074], ["O", 0.2306, 0.5103, 0.7977], ["Al", 0.4265, 0.2612, 0.5743], ["O", 0.4416, 0.9344, 0.5721], ["Si", 0.5638, 0.5159, 0.5113], ["O", 0.9871, 0.9773, 0.8596], ["O", 0.4741, 0.1675, 0.5263], ["O", 0.4747, 0.8745, 0.3931], ["O", 0.7617, 0.4886, 0.2616], ["O", 0.6845, 0.9343, 0.6248], ["O", 0.6846, 0.3635, 0.7961], ["O", 0.8686, 0.0166, 0.2413], ["O", 0.0506, 0.6354, 0.4545], ["O", 0.3424, 0.4616, 0.8749], ["Al", 0.242, 0.1836, 0.7883], ["O", 0.2104, 0.49, 0.3169], ["Si", 0.1548, 0.8579, 0.6698], ["Si", 0.5329, 0.2526, 0.7751], ["O", 0.152, 0.246, 0.8218], ["O", 0.0836, 0.6309, 0.7851], ["Al", 0.2094, 0.8079, 0.2682], ["O", 0.6909, 0.4537, 0.6545], ["Si", 0.2943, 0.1292, 0.3022], ["O", 0.3662, 0.7364, 0.4959], ["O", 0.451, 0.2237, 0.2808], ["O", 0.4743, 0.6701, 0.3363], ["Si", 0.3179, 0.6408, 0.3424], ["Si", 0.5588, 0.3034, 0.6592], ["Si", 0.7727, 0.9048, 0.2834], ["O", 0.229, 0.919, 0.6145], ["O", 0.5944, 0.4408, 0.5598], ["O", 0.6899, 0.345, 0.3495], ["O", 0.5331, 0.4753, 0.3149], ["Al", 0.9316, 0.1917, 0.3908], ["Si", 0.7185, 0.4346, 0.8524], ["O", 0.9134, 0.9409, 0.3215], ["Si", 0.6895, 0.9146, 0.6827], ["O", 0.911, 0.5176, 0.5898], ["Si", 0.0451, 0.3986, 0.3294], ["O", 0.7125, 0.3166, 0.892], ["Si", 0.1455, 0.0752, 0.4074], ["O", 0.0082, 0.8769, 0.4986], ["O", 0.2292, 0.8944, 0.5165], ["O", 0.6763, 0.9513, 0.3129], ["Al", 0.4748, 0.4816, 0.828], ["O", 0.2644, 0.9133, 0.7156], ["O", 0.8722, 0.0065, 0.7039], ["O", 0.7127, 0.6922, 0.3729], ["O", 0.5215, 0.075, 0.3408], ["O", 0.2572, 0.9611, 0.3054], ["O", 0.1777, 0.1411, 0.2696], ["O", 0.0453, 0.9143, 0.6733], ["O", 0.8414, 0.9658, 0.5373], ["O", 0.3295, 0.8732, 0.2175], ["O", 0.1909, 0.6798, 0.5791], ["O", 0.6901, 0.119, 0.5435], ["Al", 0.981, 0.1275, 0.8416], ["Si", 0.2466, 0.6571, 0.779], ["O", 0.2082, 0.1751, 0.7238], ["O", 0.8127, 0.7081, 0.5823], ["Al", 0.6119, 0.3795, 0.298], ["Al", 0.2919, 0.3203, 0.6796], ["O", 0.3428, 0.6824, 0.7284], ["Al", 0.3207, 0.9442, 0.7775], ["O", 0.3932, 0.4867, 0.6982], ["Al", 0.6491, 0.9594, 0.3774], ["Al", 0.0118, 0.104, 0.2826], ["Si", 0.9174, 0.5764, 0.2842], ["O", 0.7333, 0.906, 0.4187], ["O", 0.0479, 0.6821, 0.2479], ["O", 0.4718, 0.625, 0.4397], ["O", 0.6077, 0.4854, 0.8644], ["Si", 0.5476, 0.0992, 0.5631], ["Si", 0.4597, 0.631, 0.7296], ["O", 0.4103, 0.2978, 0.64], ["Si", 0.2723, 0.8467, 0.5697], ["Si", 0.5981, 0.6353, 0.3243], ["O", 0.2468, 0.1082, 0.4578], ["Si", 0.0441, 0.6288, 0.8451], ["O", 0.2285, 0.0467, 0.9017], ["O", 0.5294, 0.2427, 0.7146], ["O", 0.7523, 0.149, 0.3891], ["Al", 0.1696, 0.0246, 0.5207], ["O", 0.0864, 0.4612, 0.6397], ["O", 0.5586, 0.0626, 0.2395], ["Si", 0.0592, 0.5842, 0.6176], ["O", 0.0028, 0.2683, 0.8828], ["O", 0.5005, 0.3937, 0.4696], ["Si", 0.1149, 0.9453, 0.8591], ["O", 0.2627, 0.8825, 0.4164], ["O", 0.4234, 0.3115, 0.7936], ["O", 0.6895, 0.7361, 0.2768], ["Al", 0.8435, 0.8134, 0.532], ["O", 0.5483, 0.1955, 0.613], ["O", 0.5118, 0.6077, 0.7836], ["Al", 0.0526, 0.0663, 0.6868], ["O", 0.8766, 0.5585, 0.8526], ["Si", 0.0008, 0.2958, 0.6501], ["Al", 0.1031, 0.8114, 0.4579], ["O", 0.9898, 0.2289, 0.3215], ["O", 0.0735, 0.6877, 0.6639], ["O", 0.3299, 0.8088, 0.8071], ["O", 0.2612, 0.1454, 0.3621], ["Al", 0.4438, 0.2171, 0.4654], ["O", 0.2534, 0.6345, 0.398], ["O", 0.3009, 0.7665, 0.3153], ["O", 0.1166, 0.2381, 0.654], ["Al", 0.9038, 0.7999, 0.3588], ["Al", 0.6512, 0.7299, 0.4331], ["O", 0.0449, 0.1405, 0.412], ["O", 0.6725, 0.029, 0.7187], ["O", 0.092, 0.7897, 0.8647], ["O", 0.9592, 0.4567, 0.3017], ["O", 0.8653, 0.1159, 0.7948], ["Al", 0.768, 0.5426, 0.5988], ["Si", 0.629, 0.1997, 0.3775], ["O", 0.4712, 0.0982, 0.7955], ["O", 0.0143, 0.3823, 0.3918], ["Al", 0.7828, 0.05, 0.5755], ["O", 0.0423, 0.9001, 0.4026], ["Al", 0.1635, 0.4241, 0.8538], ["Al", 0.3615, 0.9283, 0.3574], ["O", 0.1995, 0.0071, 0.8042], ["Si", 0.3637, 0.5875, 0.4876], ["H", 0.5262, 0.1215, 0.2562], ["H", 0.5976, 0.0322, 0.2667], ["H", 0.4397, 0.9577, 0.2246], ["H", 0.3151, 0.8229, 0.1858], ["H", 0.3013, 0.0246, 0.9087], ["H", 0.3709, 0.4602, 0.9091], ["H", 0.9321, 0.2896, 0.8941], ["H", 0.6304, 0.225, 0.8901]]}, "definitions": "The barrier for holes is the channel's valence edge less the insulator's, and that for electrons is the insulator's conduction edge less the channel's. By our own rule, the glass's valence edge passes over one filled level for every 20 anions, which in oxides usually puts it 0.2 to 0.7 eV under the highest, and with nitrogen can put it further. Its conduction edge passes over up to as many empty levels that are spread over fewer than ten atoms.", "run_times": ["r²SCAN and HSE06 on the channel in our DFT code, 2 runs (3 to 12 atoms): 8 to 30 s each on 16 vCPUs (AMD EPYC, Intel Xeon).", "melt, quench and vibrations of the glass with PET-MAD, 6 runs (121 atoms): 1,973 to 2,787 s each on 4 vCPUs (AMD EPYC).", "r²SCAN relaxation of the glass in our DFT code, 6 runs (121 atoms): 88 to 274 s each on 16 vCPUs (AMD EPYC).", "levels of the glass in our DFT code, once with HSE06 and twice with dielectric-dependent PBE0, 6 runs (121 atoms): 221 to 248 s each on 16 vCPUs (AMD EPYC).", "melt and quench of the film with PET-MAD, 16 runs (144 atoms): 880 to 1,830 s each on 4 vCPUs (AMD EPYC, Intel Xeon).", "relaxation of the sheet on the film with PET-MAD and D3, 16 runs (180 atoms): 346 to 1,349 s each on 4 vCPUs (AMD EPYC, Intel Xeon).", "r²SCAN+rVV10 relaxation of the stack in our DFT code, 16 runs (180 atoms): 44 to 125 s each on 16 vCPUs (AMD EPYC, Intel Xeon)."]}